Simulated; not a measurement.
{"formula": "Ag2ZnI3Br", "space_group": "Pmn2_1", "property": "electric field gradients and quadrupole couplings", "method": {"name": "r²SCAN+rVV10", "program": "dft", "known_error": "In our tests on 74 crystals, 83 quadrupole couplings of various elements lay typically 10% from the measured ones, and within 25% four times in five, though small ones can be far off."}, "notes": ["The gradients are for atoms at rest. Vzz is the tensor's principal value of largest size. A coupling is the size of eQVzz/h, for the isotope's tabulated quadrupole moment Q (Stone, IAEA, INDC(NDS)-0833, 2021). A site's number counts its element's sites in the structure's order.", "Spin–orbit coupling is left out, which can move the gradients at and beside I. In our tests it moved some heavy elements' by next to nothing, and Bi's in Bi₂Se₃ by over half.", "The remaining notes are on the crystal's structure and ground state.", "r²SCAN+rVV10 puts Cu's and Ag's filled d levels too high, so such a compound's gap is typically 1 to 2 eV too narrow, and can close.", "With spin–orbit coupling a gap in r²SCAN+rVV10 is usually too narrow, so it needn't be nearer the real one than the gap without."], "caution": "Some of these results are doubtful; see the notes after them.", "structure": {"cell": {"a": 8.572, "b": 7.631, "c": 7.092}, "sites": [["Ag", "4b", 0.2457, 0.1859, 0], ["Zn", "2a", 0, 0.6809, 0.0094], ["I", "2a", 0, 0.3763, 0.8391], ["I", "4b", 0.2582, 0.8287, 0.8957], ["Br", "2a", 0, 0.6483, 0.3485]], "relaxed_in": "r²SCAN+rVV10", "starting_structure": "a calculated one, made by putting other elements into a structure from the Materials Project or the Crystallography Open Database and relaxing it with the learned potential PET-OMat"}, "values": {"sites": {"Ag": {"Vzz_1e21_V_per_m2": -2.89, "asymmetry": 0.8}, "Zn": {"Vzz_1e21_V_per_m2": 0.93, "asymmetry": 0.68, "isotope": "67Zn", "quadrupole_coupling_size_MHz": 2.75, "highest_NQR_line_MHz": 0.768}, "I1": {"Vzz_1e21_V_per_m2": 20.8, "asymmetry": 0.65, "isotope": "127I", "quadrupole_coupling_size_MHz": 346, "highest_NQR_line_MHz": 96.9}, "I2": {"Vzz_1e21_V_per_m2": -24.9, "asymmetry": 0.83, "isotope": "127I", "quadrupole_coupling_size_MHz": 414, "highest_NQR_line_MHz": 112}, "Br": {"Vzz_1e21_V_per_m2": 18.5, "asymmetry": 0.72, "Vzz_axis": "towards a neighbouring Zn", "isotope": "79Br", "quadrupole_coupling_size_MHz": 138, "highest_NQR_line_MHz": 74.9}}}, "ground_state": {"method": "r²SCAN+rVV10", "program": "dft", "energy_above_hull_meV_per_atom": 26, "magnetic_order": "none"}, "notes_on_the_results": {"notes": ["By Löwdin's projections, Br's p orbital along the axis of Vzz holds 1.78 electrons, and the two across it 1.91 each on average. These counts move charge from anions to cations, so they compare only between sites with like neighbours, and to about 0.03 electron. In our tests an imbalance of under 0.2 electron followed the gradient poorly.", "Where the asymmetry is near 1, Vzz's sign and axis say little."]}, "run_times": {"this_property": ["r²SCAN+rVV10 single point with electric field gradients (14 atoms, 96 k-points): 24 s on 16 vCPUs (Intel Xeon).", "r²SCAN+rVV10 single point (14 atoms, 96 k-points): 31 s on 16 vCPUs (Intel Xeon).", "Together these used 15 vCPU-minutes."]}}